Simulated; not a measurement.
{"formula": "MgZnSe2", "space_group": "P3m1", "property": "point defect", "of": {"defect": "Nd on Zn's site"}, "method": {"name": "HSE06 supercell at one k-point, with the atoms held where r²SCAN+rVV10 left them after a search in PBEsol, and corrected for its size, with the 4f electrons of Nd held in the core, as many as Nd³⁺ has", "program": "VASP 6.6.1, with our DFT code for the band gap and the permittivities, and pydefect 0.10.1 for the correction", "known_error": "This sort of defect wasn't checked systematically, but donors' levels deeper than 0.1 eV were 0.3 eV from measured ones on average, and anion vacancies' 0.5 eV; any level at which the 4f shell of Nd gains or loses an electron is missing, and so is any charge that needs one."}, "notes": ["Charges from +1 to −1 were calculated, in a supercell of 48 atoms whose images lie 10.6 Å apart. There, at one mean-value k-point, away from Γ, VASP relaxed eleven defect structures with PBEsol, and then, with r²SCAN+rVV10, the best at each charge that the defect held. A relaxation stops, often at its first step in the second functional, once it is predicted to gain under 4 meV more in the first or 8 meV in the second, and that gain is counted. One that runs out of steps may have up to 50 meV left. The size correction (after Kumagai and Oba) uses a static permittivity of 8.0 to 8.1 by axis.", "Only the nearest neighbours are listed, so longer bonds may be left out.", "The remaining notes are on the crystal's structure and ground state.", "The gap in r²SCAN+rVV10 is typically 20 to 30% too narrow, by our tests."], "caution": "Some of these results are doubtful; see the notes after them.", "structure": {"cell": {"a": 4.086, "c": 6.706}, "sites": [["Mg", "1a", 0, 0, 0], ["Zn", "1b", "1/3", "2/3", 0.4989], ["Se", "1a", 0, 0, 0.6157], ["Se", "1b", "1/3", "2/3", 0.1341]], "relaxed_in": "r²SCAN+rVV10", "starting_structure": "a calculated one from the Open Quantum Materials Database"}, "values": {"host_band_gap_eV": 2.77, "stable_charges": [1, 0], "transition_levels": [{"charges": "+1/0", "above_valence_band_eV": 2.74, "below_conduction_band_eV": 0.04, "kind": "shallow donor"}]}, "ground_state": {"method": "r²SCAN+rVV10", "program": "our DFT code", "energy_above_hull_meV_per_atom": 33, "magnetic_order": "none"}, "notes_on_the_results": {"notes": ["VASP then ran HSE06 on three of the defect's structures and on the perfect cell, with the atoms held. Those are the states that were stable in r²SCAN or might become so, and the hybrid hasn't tested any other charge. The valence-band top is the perfect cell's highest level, moved by r²SCAN's step from its k-point to the true top, and the gap of 2.8 eV is HSE06's by our DFT code.", "As the Fermi level rises through the gap, the defect's charge goes from +1 to 0. (+1/0) is shallow: no deeper state of its electron was found, and a hydrogen-like model with a calculated band mass of 0.17 free-electron masses binds it by roughly 0.035 eV. No negative state was found to be stable in the gap (though the crossing (+1/−1) lies only 0.35 eV inside the conduction band).", "Counting from the valence-band top, the study from r²SCAN+rVV10's energies, in the same gap, has (+1/0) shallow, about 0.035 eV from the conduction-band bottom by a hydrogen-like model.", "At a charge of +1, it has 4 Se at 2.81 to 2.85 Å, where Zn had 4 Se at 2.45 to 2.49 Å, and lies 0.5 Å off the site.", "The 4f electrons of Nd are held in the core, so any band edge, level or trapping that they would bring is left out. At a charge of −1 the extra electrons spread widely from each of the search's usual starting structures that settled in PBEsol, whose conduction band lies too low. So four distorted starting structures were relaxed again at a k-point where that band lies 0.41 eV higher. The lowest structure that kept those electrons localised was relaxed in r²SCAN+rVV10 at the usual k-point, and kept them there too.", "A shallow level's depth isn't the hybrid's own, since the model takes its mass and permittivity from the study in r²SCAN. HSE06 often makes so wide a gap too narrow, by a few tenths of an eV or, in the widest, by over 2 eV, so levels may lie further from one edge or both than is given, and one just inside the true gap may be missed.", "The remaining notes are on the crystal's structure and ground state.", "Another structure of this formula, one from Alexandria in space group Pna2_1, lies 9 meV per atom below the crystal."]}, "run_times": {"this_property": ["Our DFT code, r²SCAN single point, 2 runs (4 atoms): 5 s (450 k-points) and 6 s (144 k-points) on 4 vCPUs (AMD EPYC).", "Our DFT code, r²SCAN single point with band energies, 2 runs (4 atoms, 144 k-points): 4 s (bands at 4 k-points) and 6 s (bands at 82 k-points) on 4 vCPUs (AMD EPYC).", "Our DFT code, HSE06 single point (4 atoms, 144 k-points): 14 s on 16 vCPUs (AMD EPYC).", "Our DFT code, r²SCAN single point with band energies (4 atoms, 240 k-points, bands at 4 k-points): 7 s on 4 vCPUs (AMD EPYC).", "Our DFT code, r²SCAN DFPT Γ-point phonons, permittivity and Born charges with their ground state (4 atoms, 196 k-points, further k-points of its own for the field's response): 58 s on 4 vCPUs (AMD EPYC).", "pydefect, finite-size charge corrections, 20 runs: 2 to 3 s each on 4 vCPUs (AMD EPYC), summing to 49 s.", "Its runs, timed or not, include those on the perfect crystal, and the semilocal search for the defect's structures."]}}